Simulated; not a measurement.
{"formula": "AgBeCl3", "space_group": "P2_1/c", "property": "orbital make-up of the electronic states", "method": {"name": "r²SCAN+rVV10, with Löwdin's projections of the states", "program": "our DFT code", "known_error": "In our tests on 61 crystals, our DFT code and VASP agreed within 0.05 eV on a centre and 1 point on a share nine times in ten, but another choice of orbitals often changes a share by 10 to 60% of itself, and typically moves a centre by 0.1 eV, or by 0.3 for an early metal's d and 0.7 for a metal's p."}, "notes": ["Our DFT code projects the states on free atoms' orbitals, made orthogonal by Löwdin's method, and our own script averages over energy, so counts and shares are approximate.", "A shell's centre is the mean energy of the middle 80% of its filled states, over all its element's atoms, and its marks are the means around their 10% and 90% points. Its count includes its share of the bonds, so a formally empty shell has one too.", "Energies are from the valence-band top, and states are counted down to −12 eV, or −17 for Cl 3p. A shell may have gaps between its marks, so its centre is a mean and needn't be a level. Weight in a distant band can pull a mark far out, and the centre too.", "The shares of the highest filled and the lowest empty state are means over any states that are degenerate with them. Those within 0.3 eV can differ, since a flatter band nearby can outweigh that state.", "The remaining notes are on the crystal's structure and ground state.", "r²SCAN+rVV10 puts Cu's and Ag's filled d levels too high, so such a compound's gap is typically 1 to 2 eV too narrow, and can close."], "caution": "Some of these results are doubtful; see the notes after them.", "values": {"filled_shells": {"Ag 4d": {"electrons_per_atom": 9.9, "centre_eV": -1.58, "lower_mark_eV": -3.2, "upper_mark_eV": -0.4}, "Cl 3p": {"electrons_per_atom": 5.4, "centre_eV": -2.87, "lower_mark_eV": -4.8, "upper_mark_eV": -0.8}}, "shares_within_0.3_eV_of_the_valence_band_top_percent": {"Ag 4d": 51, "Cl 3p": 46, "the rest": 3}, "shares_within_0.3_eV_of_the_conduction_band_bottom_percent": {"Cl 3p": 9, "Ag 4d": 1, "the rest": 90}, "shares_of_the_highest_filled_state_percent": {"Cl 3p": 50, "Ag 4d": 48, "the rest": 2}, "shares_of_the_lowest_empty_state_percent": {"Cl 3p": 7, "Ag 4d": 1, "the rest": 92}}, "structure": {"cell": {"a": 6.329, "b": 6.771, "c": 11.264, "beta": 113.25}, "sites": [["Ag", "4e", 0.2101, 0.1153, 0.2456], ["Be", "4e", 0.3743, 0.6001, 0.3889], ["Cl", "4e", 0.1533, 0.6877, 0.8834], ["Cl", "4e", 0.2951, 0.1492, 0.9743], ["Cl", "4e", 0.3756, 0.5377, 0.2186]], "relaxed_in": "r²SCAN+rVV10", "starting_structure": "a calculated one from the Alexandria database"}, "ground_state": {"method": "r²SCAN+rVV10", "program": "our DFT code", "energy_above_hull_meV_per_atom": 38, "magnetic_order": "none"}, "notes_on_the_results": {"notes": ["The rest of the states lies in shells that aren't named, such as most elements' outer s, or in no orbital, as between the atoms. At the conduction-band bottom it is so large that the named shells are a poor description. Most metals' empty p shells aren't projected on, so their neighbours' counts and shares take in part of that weight."]}, "run_times": {"this_property": ["Our DFT code, r²SCAN+rVV10 single point with density of states (20 atoms, 48 k-points, 432-point k-mesh for the density of states): 45 s on 16 vCPUs (Intel Xeon)."]}}